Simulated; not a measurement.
{"formula": "K4AgNp3O12", "space_group": "Im-3m", "property": "refractive index and optical absorption", "method": {"name": "r²SCAN by independent particles, moved to HSE06's gap, without excitons, local fields, phonons or spin–orbit coupling", "program": "dft", "known_error": "We have no test on magnets, and in our tests on 54 other crystals with direct gaps over 1.2 eV, it missed the refractive index measured below the gap by 3% on average."}, "notes": ["Spin–orbit coupling, which is left out, splits a partly filled f shell, and may change the gap and this spectrum markedly.", "The onsets share the error of HSE06's gap. We have no test on such magnets, and in our tests on four magnetic dioxides of actinides HSE06 missed the measured gap by 0.3 eV on average.", "The remaining notes are on the crystal's structure and ground state.", "A partly filled 5f shell has several states in r²SCAN, and a calculation can end in one that is up to 0.1 eV per atom above the lowest, with another gap and another ranking of the magnetic orders.", "The ground state's moments on neptunium are the spins alone, without the orbital moments that spin–orbit coupling brings. The real moments on neptunium, and their order, may be quite different, or they may vanish.", "r²SCAN puts the filled 5f levels of neptunium too high and the empty ones too low, so the real gap may be much wider than r²SCAN's, as it was by 1.5 to 2 eV in our tests of three dioxides.", "The ground state's two gaps alone don't show whether spin–orbit coupling has inverted the bands.", "With spin–orbit coupling a gap in r²SCAN is usually too narrow, unless the bands are inverted, so it needn't be nearer the real one than the gap without.", "r²SCAN can choose the wrong magnetic order, or give one to a crystal that really has none."], "caution": "Some of these results are doubtful; see the notes after them.", "values": {"refractive_index_at_long_wavelengths": 2.08, "electronic_permittivity": 4.33, "refractive_index_at_589_nm": 2.17, "abbe_number": null, "onset_of_direct_absorption_at_1_per_μm_eV": 2.98, "onset_above_band_gap_eV": 0.62, "onset_of_direct_absorption_at_10_per_μm_eV": 3.89, "direct_absorption_at_589_nm_per_μm": 0, "efficiency_of_an_ideal_solar_cell_0.5_μm_thick_by_direct_absorption_percent": 3.7}, "structure": {"cell": {"a": 8.574}, "sites": [["K", "8c", 0.25, 0.25, 0.25], ["Ag", "2a", 0, 0, 0], ["Np", "6b", 0, 0.5, 0.5], ["O", "12d", 0.25, 0, 0.5], ["O", "12e", 0.2814, 0, 0]], "relaxed_in": "r²SCAN", "starting_structure": "a calculated one from the Alexandria database"}, "ground_state": {"method": "r²SCAN", "program": "dft", "energy_above_hull_meV_per_atom": 5, "magnetic_order": "antiferromagnetic"}, "notes_on_the_results": {"notes": ["Every transition is moved up by 1.82 eV, which makes the least direct gap 2.37 eV, as in HSE06. That is also its band gap, to within 0.02 eV. The calculated cell is nearly 4 copies of a smaller one, whose bands it folds together, so the least direct gap here may be an indirect gap of that smaller cell.", "The transition across r²SCAN's least direct gap, at P in this cell's folded zone, is forbidden or nearly so: its Kane energy 2|p|²/m is under 0.01 eV. No transition at that point up to 3.0 eV higher has a mean Kane energy of 1 eV.", "Direct absorption that is under 1 per μm, but can still matter in a thick piece, begins at the least direct gap of 2.37 eV.", "The polarisations' onsets lie close together: their spread, from where one reaches 1 per μm to where all do, is 0.05 eV.", "Up to 9 eV, the mean ε₂, smoothed by 0.1 eV, has peaks of 3.3 at 4.8 eV, 5.6 at 6.8 eV and 3.2 at 8.6 eV.", "The mean index rises by 0.0733 from 656 to 486 nm, for an Abbe number of 15.9, which doesn't count, since the crystal absorbs at or near those wavelengths.", "Sunlight (AM1.5G) offers 8.1 mA/cm² above the band gap of 2.35 eV, of which a film 500 nm thick on a mirror, with no reflection at its front, absorbs 2.0. With only the radiative loss of a perfect absorber with that gap, a film's efficiency would be 3.7%. That is as uncertain as the absorption near the edge.", "The shift exceeds the gap that it corrects, so the strength of the absorption near the edge is uncertain. Where that absorption is strong, the index is uncertain too, even at long wavelengths. In a magnet one shift for all transitions is crude, and those within an ion's own shell, which colour many such crystals, are missing. Its magnetic order, with its orbitals, has less symmetry than the given structure, and so adds to any difference between polarisations. Domains, or warmth, would average that part out. With Np, spin–orbit coupling could lower the edge by anything from almost nothing to about 1.2 eV, and no value from this spectrum is corrected for that. If p, d or f levels of Np form a band edge, spin–orbit coupling mixes them, which can brighten a weak or forbidden transition, though not one that parity forbids. r²SCAN misplaces the f levels of Np, so the transitions from or to them are unreliable.", "The order of its spins splits polarisations that the given structure makes alike, so the spread of the onsets is unsure, and the birefringence may owe something to that order.", "The remaining notes are on the crystal's structure and ground state.", "A distortion to a lower symmetry shifts atoms by up to 0.06 Å, which is averaged out in the structure that is given."]}, "run_times": {"this_property": ["HSE06 single point with band energies, 2 runs (20 atoms, 3×3×3 k-mesh, spin-polarised): 3.8 min (bands at 5 k-points) and 4.5 min (bands at 4 k-points) on 16 vCPUs.", "PBEsol+U single point, 2 runs (20 atoms, 2×2×2 k-mesh, spin-polarised): 24 to 25 s each on 4 vCPUs (Intel Xeon).", "PBEsol+U search for the lowest filling of the orbitals (20 atoms, 2×2×2 k-mesh, spin-polarised, light settings): 1.8 min on 4 vCPUs (Intel Xeon).", "r²SCAN single point with independent-particle optics, 2 runs (20 atoms, 5×5×5 k-mesh, spin-polarised): 30 s (1 k-point for the optics, 63 empty bands) and 5.0 min (102 empty bands, k·p interpolation between the k-points) on 16 vCPUs (AMD EPYC).", "Together these used 3.9 vCPU-hours."]}}